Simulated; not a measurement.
{"what": "Modifying a surface, as before an etch: added HCl, on a rearranged form of hydroxylated hexagonal La₂O₃(0001), with OH", "coverage": "1 HCl molecule in the cell, which is 0.8 per nm², or 1/9 for each (1×1) cell of the unreconstructed face", "series": "The coverage changes, through 1, 2, 4, 6 and 8 in the cell.", "method": "Plane-wave PAW DFT in our DFT code, with a smooth cutoff centred on 570 eV, a Γ-centred 2×2 mesh, a dipole correction, and Gaussian smearing of 0.02 eV, extrapolated to zero. Slabs and gases were relaxed in r²SCAN+rVV10. RPBE, rev-vdW-DF2 and HSE06 are single points on the r²SCAN+rVV10 structures and lattice, and of those only rev-vdW-DF2 has dispersion. The cell keeps the untreated lattice, so a modified layer can be strained. Energies have no zero-point, thermal or spin–orbit terms, and none is a barrier. Each slab's energy had a search for lower electronic states, spin-polarised ones included (a lighter one in HSE06). Each gas is the lowest of a few shapes, in each functional's own lowest spin, which needn't be the measured ground state.", "starting_surface": "La₃₆H₁₂O₆₀, over 120.3 Å². The slab was cut from the bulk crystal, with 2 layers of five planes, of which the lowest is held. Water was split on it, at places that were sought with the learned potential PET-MAD and ranked in r²SCAN+rVV10. Its top layer is an oxyhydroxide, with one OH in twelve buried. Its back is bare and relaxed. The ending has many forms. This is the lowest that a search found in this cell, and an adsorbate may bring about a lower one. All that, and any count in its name, describes the surface as it was first made. A further search with nothing added, on learned potentials and then in DFT, found a rearranged form, which is the start here. Its energy against the first, in eV a cell, is -0.18 in r²SCAN+rVV10, +0.01 in RPBE and -0.14 in rev-vdW-DF2. Back bonds broken: none. New ones: none. A real surface needn't have this form.", "search": "Basin hopping with short anneals, on the learned potentials PET-MAD-XS and PET-MAD-S (1.6), which have no spin, tried 4,864 structures, with the added atoms on the surface, in its bonds and beneath it. The lowest from a search that began on the surface as it was first made was a start and a candidate too. The lowest structures with other added elements were also tried here, first on a learned potential. The surface's own atoms could move, but none was added or lost. A structure didn't count if a molecule had come off (but for a hydride that hydrogen bonds hold), if two like added atoms had bonded, if one lay among the held atoms, or if it stood over 6 Å above the starting top. DFT calculated 18 of them and relaxed 18, with PET-MAD-S choosing the optimiser's steps. The lowest in this cell needn't be the real surface's form, nor one that it can reach.", "known_errors": "This surface's values haven't been checked against measurements. On elemental metals, r²SCAN+rVV10 overbound 14 measured adatoms by a mean 12% of their bonds (0.41 eV), and RPBE erred by 5%. Against nine measured enthalpies of reactions among main-group gases, the bare electronic energies were off by a mean 2% (0.16 eV) in r²SCAN+rVV10, 8% in RPBE, 5% in rev-vdW-DF2 and 2% in HSE06. Against four of tungsten's fluorides, which also lack spin–orbit coupling, r²SCAN+rVV10 overbound by a mean 7% (0.9 eV). Removal energies haven't been checked against measurements, and aren't etch rates. They can jump by several eV between coverages, with how well the hole heals. Of about 1,600 whose remaining atoms another calculation also reached, a fifth were over 10% lower with the rest in its lowest known form. RPBE's removal energies can be far below the others'. In one test each on Si, TiN and HfO₂, relaxing the slabs in RPBE at its own volume raised them by 1, 5 and 19% (up to 0.65 eV), which closed under a fifth of that difference. A second search, twice as hard and from another seed, ended over 0.05 eV a cell above or below the first in 3 of 78 plain overlayers, and in 33 of 76 rebuilt layers. Those 33 differed by a median 3% of the mean reaction energy (0.04 eV), and four by over 10%. On the same structures and one k-point, VASP differed from our DFT code by a mean 0.7% in both 173 reaction energies (0.01 eV) and 100 removal energies (0.03 eV).", "lowest_structure_in_r²SCAN+rVV10": "The added atoms lie on the surface, and break none of its back bonds. Still whole: 0 of the 1 HCl.", "reaction_energies_eV (negative is downhill)": [{"reaction": "HCl(g) → HCl(surface, split or whole)", "mean_from_the_starting_surface": {"r²SCAN+rVV10": -2.48, "RPBE": -1.71, "rev-vdW-DF2": -2.23, "HSE06": -2.3}, "methods_on_its_sign": "they agree"}], "taking_off_an_atom": {"about": "The energy to take one atom of the surface into the gas, alone or with ligands from within 5 Å. PET-MAD-S ranked up to 12 unlike atoms that have enough within that reach, mostly with only their own and the nearest others, and DFT relaxed what the easiest of those left behind. That had no further search, so each value is an upper bound on its reaction's energy in this cell. A lone atom was taken from a modified site. Bonds and moves are net changes, since a like atom can drop into the hole. Only these products were tried.", "from_this_surface": [{"leaves_as": "H₂O(g)", "its_unpaired_electrons_in_r²SCAN+rVV10": 0, "energy_eV": {"r²SCAN+rVV10": 1.53, "RPBE": 0.95, "rev-vdW-DF2": 1.39, "HSE06": 1.39}, "methods_on_the_sign": "they agree", "bonds_cut": {"La–O": 3, "O–H": 1}, "net_bonds_gained_by_the_rest": {"La–Cl": 2}, "its_ligands": "It had 1 of its 2 ligands, and took 1 from other atoms.", "atoms_tried": 12, "largest_move_of_the_rest_Å": 2.69, "with_the_rest_in_its_lowest_known_form": {"about": "Another calculation reached a lower structure of the remaining atoms, as the surface with OH replaced by Cl (1 in the cell). Getting there from this one may take several hops, which weren't calculated.", "energy_eV": {"r²SCAN+rVV10": 1.03, "RPBE": 0.68, "rev-vdW-DF2": 0.93, "HSE06": 0.9}}}]}, "the_modified_layer": {"about": "All in r²SCAN+rVV10, as means over each group. For the surface's own atoms, two numbers are the values before and after the modification. Bonds are judged by distance. A back bond joins two of the starting surface's atoms, other than H and terminal groups, and counts as broken once it's 25% longer or another atom has gone into it. ICOHP (more negative for a stronger covalent bond, and not a bond energy) and the bond order ICOBI come from our DFT code's own, still provisional projection, and compare only between bonds of the same elements. Bader's charges are left out where their basins are in doubt. Löwdin's depend on the projection, and show only trends. An H on an anion can lie near enough to La to count as bonded to it, here and in the removals, which is only a contact.", "added_atoms": [{"atoms": "1 Cl, bonded to 1 La", "height_over_those_Å": 2.97, "Bader_charge_e": -0.79, "Löwdin_charge_e": -0.56, "Cl–La": {"length_Å": 2.979, "ICOHP_eV": -2.44, "ICOBI": 0.39}}, {"atoms": "1 H, bonded to 1 O", "height_over_those_Å": 0.93, "Bader_charge_e": 0.57, "Löwdin_charge_e": 0.38, "H–O": {"length_Å": 0.968, "ICOHP_eV": -9.24, "ICOBI": 0.79}}], "lowest_and_highest_added_atom_over_the_starting_top_Å": [-0.61, 0.64], "mean_distance_to_the_nearest_like_added_atom_Å": {"H": 11.79, "Cl": 11.79}, "the_surface's_atoms": [{"atoms": "1 La, bonded to 1 Cl of the added atoms", "rise_Å": 0.09, "Bader_charge_e": [2.1, 2.12], "change_of_Löwdin_charge_e": -0.01, "back_bonds_an_atom": {"before": 6.0, "kept": 6.0}, "kept_back_bonds": {"to": "O", "length_Å": [2.461, 2.501], "ICOHP_eV": [-3.46, -3.07], "ICOBI": [0.497, 0.44]}}, {"atoms": "1 O, bonded to 1 H of the added atoms", "rise_Å": 0.24, "Bader_charge_e": [-1.34, -1.31], "change_of_Löwdin_charge_e": -0.04, "back_bonds_an_atom": {"before": 3.0, "kept": 3.0}, "kept_back_bonds": {"to": "La", "length_Å": [2.308, 2.497], "ICOHP_eV": [-4.83, -2.94], "ICOBI": [0.695, 0.383]}}], "broken_back_bonds_in_the_cell": 0}, "levels_eV": {"about": "The edges are the highest filled and lowest empty levels on the mesh, from the vacuum over the top face. The whole slab's are often states of its untreated back, so the upper half's take only levels with a third or more of their weight above about the starting slab's middle, and can jump by 1 eV or more as a level crosses that share. They are a thin slab's, which may be surface states, and aren't the bulk's ionisation energy or electron affinity.", "edges": {"r²SCAN+rVV10": {"before": {"whole_slab": [-4.64, -0.8], "upper_half": [-4.64, -0.8]}, "after": {"whole_slab": [-5.66, -1.41], "upper_half": [-5.66, -1.41]}}, "HSE06": {"before": {"whole_slab": [-5.26, -0.8], "upper_half": [-5.26, -0.8]}, "after": {"whole_slab": [-6.3, -1.25], "upper_half": [-6.3, -1.25]}}}, "rise_of_the_vacuum_level_over_the_held_atoms'_potential": {"r²SCAN+rVV10": 0.98, "RPBE": 0.96, "rev-vdW-DF2": 0.94, "HSE06": 1.01}}, "other_structures": {"others_that_r²SCAN+rVV10_relaxed_to_within_0.01_to_0.2_eV_a_cell": 5, "some_with_other_sites_or_bonds (which needn't be the next lowest)": [{"r²SCAN+rVV10_energy_above_this_one_eV_a_cell": 0.07, "added_atoms": "1 Cl bonded to 1 La; 1 H bonded to 1 O. Broken bonds of the surface's own: 3. New ones: 4."}]}, "structure": {"about": "Relaxed in r²SCAN+rVV10, in Cartesian Å, and without its 67 deepest atoms.", "cell": [[11.786, 0.0, 0.0], [-5.893, 10.207, 0.0], [0.0, 0.0, 32.0]], "added": ["Cl 2.20 1.10 14.92", "H 4.11 2.31 13.68"], "others": ["H -1.90 3.70 14.28", "H 7.89 6.74 14.25", "H 3.82 6.55 14.20", "H 0.06 6.86 14.17", "H 1.91 3.31 14.14", "H 4.05 0.00 14.11", "H 1.06 9.88 14.05", "H 7.38 2.41 13.69", "H 4.06 9.22 13.55", "H -4.16 9.42 13.54", "O -1.25 9.83 13.44", "O 1.71 9.97 13.34", "O -1.84 3.62 13.32", "O 7.91 6.55 13.31", "O 1.84 3.74 13.27", "O 3.88 6.64 13.25", "O 0.03 6.79 13.22", "O 4.31 2.47 12.74", "O 7.39 2.55 12.74", "O 4.36 9.37 12.65", "O -4.15 9.25 12.58", "La -1.97 7.98 12.04", "La 9.52 1.38 11.99", "La 2.15 1.38 11.95", "La 0.00 4.49 11.93", "La 2.06 7.99 11.91", "La 3.66 4.66 11.82", "La 8.10 4.71 11.80", "La 5.91 7.66 11.79", "La 5.87 0.82 11.75", "O -0.05 1.96 11.36", "O 5.87 5.20 11.26", "O -1.67 5.86 11.09", "O 1.67 5.85 11.07", "O 0.01 8.68 11.01", "H -0.04 0.36 10.77", "H 5.88 3.67 10.69", "O 8.13 0.24 10.40", "O 3.69 0.27 10.39", "O 9.32 3.21 10.37", "O 2.38 3.22 10.31"]}, "run_times": ["r²SCAN+rVV10 relaxation of the starting surface in our DFT code, with other functionals' single points, 2 runs (108 atoms): 783 to 1,994 s each on 16 vCPUs (AMD EPYC, Intel Xeon).", "r²SCAN+rVV10 relaxations of a gas in our DFT code, with other functionals' single points, 2 runs (2 to 3 atoms): 291 to 800 s each on 8 vCPUs (AMD EPYC).", "relaxations with the treatment undone, on the learned potential PET-MAD-S (1.6): 30 s on 16 vCPUs (Intel Xeon 6975P-C).", "HSE06 single points in our DFT code, from r²SCAN+rVV10's states, 2 runs (108 to 110 atoms): 1,208 to 4,074 s each on 32 vCPUs (Intel Xeon).", "basin hopping on the learned potentials PET-MAD-XS and PET-MAD-S (1.6), 3 runs (110 atoms): 1,269 to 1,694 s each on 16 vCPUs (AMD EPYC).", "r²SCAN+rVV10 relaxations of a coverage's candidates in our DFT code, with other functionals' single points (110 atoms): 9,027 s on 16 vCPUs (Intel Xeon).", "relaxations with a learned potential, and not DFT (110 atoms): 2 s on one shared H100.", "r²SCAN+rVV10 relaxations of the surfaces that products leave behind, in our DFT code, with other functionals' single points (107 atoms): 1,833 s on 16 vCPUs (AMD EPYC)."]}